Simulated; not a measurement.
{"title": "SiH₃* → SiH₂* + H*, at the two atoms of one dimer (Si–SiH₃ and Si–H) on Si(001)-2×1", "sort": "decomposition of an adsorbed fragment", "process": "epitaxy on Si from the vapour, or its doping, pretreatment or contamination", "equation": "SiH₃* → SiH₂* + H*", "surface": "Si(001)-2×1: rows of dimers, eight to a cell. It is clean but for the reacting site. The site is the two atoms of one dimer (Si and Si), of which the first bears SiH₃ and the second H. In the equation, * marks a group on the surface.", "series": [{"series": "decomposition of an adsorbed fragment, as the reaction changes (crystal: Si; face: (001)-2×1; cover of the other sites: none; site: the two atoms of one dimer; other atom's group: H)", "what_changes": "the reaction", "here": "SiH₃* → SiH₂* + H*, at the two atoms of one dimer (Si–SiH₃ and Si–H)"}, {"series": "decomposition of an adsorbed fragment, as the crystal changes (reaction: SiH₃* → SiH₂* + H*; face: (001)-2×1; cover of the other sites: none; site: the two atoms of one dimer; other atom's group: H)", "what_changes": "the crystal", "here": "Si, at the two atoms of one dimer (Si–SiH₃ and Si–H)"}, {"series": "decomposition of an adsorbed fragment, as the crystal changes (reaction: SiH₃* → SiH₂* + H*; face: (001)-2×1; cover of the other sites: none; other atom's group: H; strain: that of growth on Si; at the two atoms of one dimer (Si–SiH₃ and Si–H))", "what_changes": "the crystal", "here": "Si"}, {"series": "decomposition of an adsorbed fragment, as the face changes (reaction: SiH₃* → SiH₂* + H*; crystal: Si; cover of the other sites: none; other atom's group: H)", "what_changes": "the face", "here": "(001)-2×1, at the two atoms of one dimer (Si–SiH₃ and Si–H)"}, {"series": "decomposition of an adsorbed fragment, as the site changes (reaction: SiH₃* → SiH₂* + H*; crystal: Si; face: (001)-2×1; cover of the other sites: none; other atom's group: H)", "what_changes": "the site", "here": "at the two atoms of one dimer (Si–SiH₃ and Si–H)"}, {"series": "decomposition of an adsorbed fragment, as the site's atoms change (reaction: SiH₃* → SiH₂* + H*; crystal: Si; face: (001)-2×1; cover of the other sites: none; site: the two atoms of one dimer; other atom's group: H)", "what_changes": "the site's atoms", "here": "at the two atoms of one dimer (Si–SiH₃ and Si–H)"}, {"series": "decomposition of an adsorbed fragment, as the strain changes (reaction: SiH₃* → SiH₂* + H*; crystal: Si; face: (001)-2×1; cover of the other sites: none; other atom's group: H; at the two atoms of one dimer (Si–SiH₃ and Si–H))", "what_changes": "the strain", "here": "none"}, {"series": "decomposition of an adsorbed fragment, as the top layers change (reaction: SiH₃* → SiH₂* + H*; crystal: Si; face: (001)-2×1; cover of the other sites: none; site: the two atoms of one dimer; other atom's group: H)", "what_changes": "the top layers", "here": "the crystal's own, at the two atoms of one dimer (Si–SiH₃ and Si–H)"}, {"series": "decomposition of an adsorbed fragment, as a guest atom changes (reaction: SiH₃* → SiH₂* + H*; crystal: Si; face: (001)-2×1; cover of the other sites: none; other atom's group: H; at the two atoms of one dimer (Si–SiH₃ and Si–H))", "what_changes": "a guest atom", "here": "none"}], "method": {"slab": "The slab has 7 atomic layers, and was built at the bulk's r²SCAN+rVV10 lattice constants. Its lowest two layers are held, as is the underside's ending of H. The top's reconstruction and cover were chosen, and weren't tested against others. For this record DFT relaxed all but the 64 held atoms of the slab's 149 (Si₁₁₃H₃₆), in a periodic cell of 15.37 by 15.37 Å at 90° (2.36 nm²) that is 25 Å high.", "dft": "Plane-wave PAW DFT in our DFT code, with a cutoff of 510 eV (around which the plane waves fade out), the single k-point (0.25, 0.25), Gaussian smearing of 0.02 eV and a dipole correction. Structures were converged on r²SCAN+rVV10's own forces, to 0.03 eV/Å unless a doubt says otherwise, by our optimiser, in which a learned potential only chooses the next point. Each energy is then a single point with a search for lower electronic states, magnetic ones included. The values in HSE06-D3(BJ), rev-vdW-DF2 and RPBE are such single points on r²SCAN+rVV10's structures, and not those methods' own minima or saddles. RPBE has no dispersion term, so can put a state that dispersion binds, as it does a large adsorbed molecule, far too high.", "search": "Paths were searched with the potential PET-MAD (PET-MAD-S 1.6, learned from r²SCAN without spin), with D3(BJ) added. From 13 choices of reacting atoms it relaxed 117 poses with the bonds half made, tried to climb from 18 of them to saddles, and drove the bonds from 10 other starts, and found 14 paths, repeats included. The choices were of these sorts: the group's H moves to a surface Si atom that is two bonds from its site, and its Si atom bonds to a surface Si atom that is bonded to its site; the group's H moves to a surface Si atom that is two bonds from its site, and its Si atom bonds to a surface Si atom that is two bonds from its site; the group's H moves to a surface Si atom that is two bonds from its site, and its Si atom bonds to a surface Si atom that is three or more bonds from its site; the group's H moves to a surface Si atom that is three or more bonds from its site, and its Si atom bonds to a surface Si atom that is bonded to its site; the group's H moves to a surface Si atom that is three or more bonds from its site, and its Si atom bonds to a surface Si atom that is two bonds from its site; the group's H moves to a surface Si atom that is three or more bonds from its site, and its Si atom bonds to a surface Si atom that is three or more bonds from its site. 2 of the lowest paths were then tried in DFT. The record gives one that runs downhill from the gas if there is one, and otherwise the lowest, preferring those without side reactions. Each saddle has a negative curvature in DFT, and was followed down on both sides. A lower path, or another reaction altogether, may exist.", "zero_point_terms": "They are harmonic, from the vibrations of 13 atoms at and around the reacting bonds, with all the others held. Each is for r²SCAN+rVV10's own states, and needn't suit a method whose value is between others.", "warnings": "The optimiser's points go through the program's interface for dynamics, which can warn of a trajectory's energy whenever the search jumps to an unrelated structure. A real change of electronic state at a given structure shows against its single point, and is then listed as a doubt."}, "known_errors": ["This sort of step missed our check against measurements. Against a barrier that we estimated from the measured lifetime of SiH₃ on Si(001) and an assumed prefactor, with zero-point terms added and the lowest of our mechanisms, r²SCAN+rVV10 was 0.34 eV too low (36% of its size). On the same structures the error was 0.34 eV (37%) in HSE06-D3(BJ), 0.53 eV (56%) in rev-vdW-DF2, 0.40 eV (43%) in RPBE.", "In 94 random steps of this kind, a second search with two to four times the tries found a path more than 0.1 eV lower, or one with no barrier, in 6, where barriers averaged 1.0 eV. Six slower ones hadn't ended, and neither search can find a mechanism that wasn't among its routes.", "On our structures, mostly of non-metals, VASP's single points repeated 133 of r²SCAN+rVV10's barriers to 0.008 eV on average (1% of their mean size), and 159 reaction energies to 0.012 eV (1%). A finer k-mesh moved such values by under 0.01 eV on average (under 1%), and by 0.17 eV at most.", "Energies are electronic ones, extrapolated to no smearing, with no zero-point, thermal or entropy terms and no spin–orbit coupling. They hold for this slab and coverage, and the slab's size wasn't varied for this case."], "doubts": ["Some of these results are doubtful; see the notes after them."], "reacting_bonds": {"site_and_mechanism": "the group's H moves to a surface Si atom that is three or more bonds from its site, and its Si atom bonds to a surface Si atom that is two bonds from its site", "bonds_to_form": ["H147–Si10", "Si146–Si7"], "bonds_to_break": ["Si146–H147"]}, "outcome": "Two saddles were found on the path.", "values": [{"quantity": "barrier", "definition": "The energy of saddle 1 less that of the surface before the step. It's the path's largest rise from a minimum to a later saddle. The path itself starts 0.15 eV above the latter, and no barrier between those two was calculated.", "eV": {"r²SCAN+rVV10": 0.84, "HSE06-D3(BJ)": 0.94, "rev-vdW-DF2": 0.98, "RPBE": 1.14}, "agreement": "The slab's 3 methods with dispersion span 0.14 eV, or 17% of r²SCAN+rVV10's value.", "zero_point_term_to_add_eV": {"r²SCAN+rVV10": -0.1}}, {"quantity": "reverse barrier", "definition": "The energy of saddle 1 less that of the path's end. It's the largest such rise on the way back from the path's end.", "eV": {"r²SCAN+rVV10": 1.53, "HSE06-D3(BJ)": 1.51, "rev-vdW-DF2": 1.32, "RPBE": 1.38}, "agreement": "The slab's 3 methods with dispersion span 0.21 eV, or 14% of r²SCAN+rVV10's value.", "zero_point_term_to_add_eV": {"r²SCAN+rVV10": -0.12}}, {"quantity": "reaction energy", "definition": "The energy of the path's end less that of the surface before the step. It's negative where the step releases energy. The product is the minimum in which this path ends, and may not be the lowest.", "eV": {"r²SCAN+rVV10": -0.69, "HSE06-D3(BJ)": -0.56, "rev-vdW-DF2": -0.34, "RPBE": -0.24}, "agreement": "The slab's 3 methods with dispersion agree on the sign, and span 0.35 eV, or 51% of r²SCAN+rVV10's value. RPBE, without dispersion, has the same sign as r²SCAN+rVV10.", "zero_point_term_to_add_eV": {"r²SCAN+rVV10": 0.02}}, {"quantity": "reaction energy to the lowest product found", "definition": "The same equation's energy, to the lowest product of a separate search over sites and conformers, which was built by rule and relaxed by DFT. No path to that product was calculated. This case's series take this value. Its route or site, before it relaxed: the group's Si atom bridges to a Si atom of the next dimer along the row, and what it loses takes that dimer's other atom. In it Si15 is bonded to Si27, Si16, Si146 and Si31; Si16 is bonded to H147, Si28, Si32 and Si15; Si146 is bonded to H149, H148, Si11 and Si15; H147 is bonded to Si16.", "eV": {"r²SCAN+rVV10": -0.9, "HSE06-D3(BJ)": -0.84, "rev-vdW-DF2": -0.76, "RPBE": -0.67}, "agreement": "The slab's 3 methods with dispersion agree on the sign, and span 0.14 eV, or 16% of r²SCAN+rVV10's value. RPBE, without dispersion, has the same sign as r²SCAN+rVV10."}], "rate_constants": {"about": "log₁₀ of rates in s⁻¹ over one saddle at one site, by harmonic transition-state theory. Each takes its method's energies, and r²SCAN+rVV10's quantum vibrations of the atoms that the zero-point terms cover, with those under 50 cm⁻¹ raised to that. The spread is that of the methods with dispersion. It isn't the whole error, since tunnelling, other paths, anharmonic motion and the other atoms' entropy are left out. None is given where a barrier is too low for the theory, or from a molecule that the method binds by under 3kT. They haven't been checked against measurements, and aren't rates of growth or etching.", "tables": [{"of": "From the surface before the step over saddle 1.", "rates": [{"celsius": 400, "log10_per_second": {"r²SCAN+rVV10": 6.7, "HSE06-D3(BJ)": 5.9, "rev-vdW-DF2": 5.6, "RPBE": 4.5}, "spread_in_decades": 1.1}, {"celsius": 600, "log10_per_second": {"r²SCAN+rVV10": 8.0, "HSE06-D3(BJ)": 7.4, "rev-vdW-DF2": 7.2, "RPBE": 6.3}, "spread_in_decades": 0.8}, {"celsius": 800, "log10_per_second": {"r²SCAN+rVV10": 8.9, "HSE06-D3(BJ)": 8.4, "rev-vdW-DF2": 8.2, "RPBE": 7.5}, "spread_in_decades": 0.7}, {"celsius": 1000, "log10_per_second": {"r²SCAN+rVV10": 9.5, "HSE06-D3(BJ)": 9.1, "rev-vdW-DF2": 8.9, "RPBE": 8.3}, "spread_in_decades": 0.6}]}, {"of": "Backwards from the path's end over saddle 1.", "rates": [{"celsius": 400, "log10_per_second": {"r²SCAN+rVV10": 3.1, "HSE06-D3(BJ)": 3.3, "rev-vdW-DF2": 4.7, "RPBE": 4.2}, "spread_in_decades": 1.6}, {"celsius": 600, "log10_per_second": {"r²SCAN+rVV10": 5.6, "HSE06-D3(BJ)": 5.7, "rev-vdW-DF2": 6.8, "RPBE": 6.5}, "spread_in_decades": 1.2}, {"celsius": 800, "log10_per_second": {"r²SCAN+rVV10": 7.2, "HSE06-D3(BJ)": 7.3, "rev-vdW-DF2": 8.2, "RPBE": 7.9}, "spread_in_decades": 1.0}, {"celsius": 1000, "log10_per_second": {"r²SCAN+rVV10": 8.3, "HSE06-D3(BJ)": 8.4, "rev-vdW-DF2": 9.2, "RPBE": 8.9}, "spread_in_decades": 0.9}]}]}, "notes": ["Where two minima follow each other on the path, the saddle between them wasn't located. They can differ in conformation or in bonding.", "HSE06-D3(BJ)'s values are less sure, since the program warned of the surface before the step, saddle 1, saddle 2 and the path's end (dispersion reference change)."], "states": {"about": "All of these are r²SCAN+rVV10's, unless a key names another method. An atom's number is its place in the cell, and a bonded neighbour is any atom within about 1.3 times the sum of the covalent radii, which at a saddle can be a mere contact. Energies count from the surface before the step, with any arriving gas far away. An imaginary wavenumber is from DFT's curvature along a direction that the optimiser's model gave, so its size is a lower limit. Stiff vibrations are the harmonic ones above 1300 cm⁻¹, of the atoms around the reacting bonds alone. Bader's charges are left out where their basins were doubtful, and on a slab with covalent bonds between like atoms, where their signs can mislead. Löwdin's are on another scale, and are too positive by the electrons that their orbitals miss, as their mean shows. Atoms' moments are Hirshfeld's. A slab's gap and edges are those of the whole thin slab at its k-points, surface states and underside included, so they aren't the material's own. Those points omit Γ, so they can overstate even the slab's gap, and serve only to compare states. The dipole is the whole cell's, and is positive where its positive end is on top.", "in_order": [{"state": "the surface before the step", "is": "a minimum", "energy_eV": 0.0, "lengths_Å": {"H147–Si10": 3.88, "Si146–Si7": 4.82, "Si146–H147": 1.49}, "stiff_vibrations_per_cm": [2190, 2210, 2218], "bonded_neighbours_Å": {"Si7": "Si8 2.32, Si19 2.33, Si23 2.33", "Si10": "Si26 2.33, Si22 2.33, Si9 2.34", "Si146": "H149 1.48, H148 1.49, H147 1.49, Si11 2.34", "H147": "Si146 1.49"}, "loewdin_charges_e": {"Si7": 0.23, "Si10": 0.24, "Si146": 0.42, "H147": -0.07, "mean of all atoms": 0.04}, "gap_eV": {"r²SCAN+rVV10": 0.64, "HSE06-D3(BJ)": 1.02}, "band_edges_from_the_vacuum_eV": {"r²SCAN+rVV10": {"highest_filled": -5.3, "lowest_empty": -4.65}, "HSE06-D3(BJ)": {"highest_filled": -5.46, "lowest_empty": -4.45}}, "dipole_e_Å": -0.23}, {"state": "the path's start", "is": "a minimum", "energy_eV": 0.15, "lengths_Å": {"H147–Si10": 3.74, "Si146–Si7": 4.37, "Si146–H147": 1.49}}, {"state": "saddle 1", "is": "a saddle", "energy_eV": 0.84, "lengths_Å": {"H147–Si10": 1.64, "Si146–Si7": 4.44, "Si146–H147": 2.0}, "angles_deg": {"Si146–H147–Si10": 151, "H147–Si146–Si7": 108}, "imaginary_wavenumber_per_cm": 806, "stiff_vibrations_per_cm": [2186, 2213], "bonded_neighbours_Å": {"Si7": "Si8 2.31, Si19 2.37, Si23 2.39", "Si10": "H147 1.64, Si26 2.35, Si22 2.35, Si9 2.44", "Si146": "H148 1.49, H149 1.49, Si11 2.35", "H147": "Si10 1.64"}, "loewdin_charges_e": {"Si7": -0.14, "Si10": 0.14, "Si146": 0.35, "H147": -0.07, "mean of all atoms": 0.04}, "moments_muB": {"cell": 2.0, "Si9": 0.61, "Si146": 0.38, "Si10": 0.24}, "gap_eV": {"r²SCAN+rVV10": 0.57, "HSE06-D3(BJ)": 0.83}, "dipole_e_Å": -0.12}, {"state": "intermediate 1", "is": "a minimum", "energy_eV": 0.52, "lengths_Å": {"H147–Si10": 1.49, "Si146–Si7": 4.35, "Si146–H147": 3.73}}, {"state": "intermediate 2", "is": "a minimum", "energy_eV": 0.53, "lengths_Å": {"H147–Si10": 1.49, "Si146–Si7": 3.99, "Si146–H147": 3.94}}, {"state": "saddle 2", "is": "a saddle", "energy_eV": 0.53, "lengths_Å": {"H147–Si10": 1.49, "Si146–Si7": 3.63, "Si146–H147": 4.04}, "angles_deg": {"Si146–H147–Si10": 118, "H147–Si146–Si7": 104}, "imaginary_wavenumber_per_cm": 50, "stiff_vibrations_per_cm": [2166, 2176, 2205], "bonded_neighbours_Å": {"Si7": "Si8 2.32, Si23 2.39, Si19 2.39", "Si10": "H147 1.49, Si26 2.36, Si22 2.36, Si9 2.40", "Si146": "H148 1.49, H149 1.49, Si11 2.31", "H147": "Si10 1.49"}, "loewdin_charges_e": {"Si7": -0.12, "Si10": 0.16, "Si146": 0.27, "H147": -0.04, "mean of all atoms": 0.04}, "moments_muB": {"cell": 0.0, "Si146": -0.65, "Si9": 0.57}, "gap_eV": {"r²SCAN+rVV10": 0.54, "HSE06-D3(BJ)": 0.86}, "dipole_e_Å": -0.17}, {"state": "the path's end", "is": "a minimum", "energy_eV": -0.69, "lengths_Å": {"H147–Si10": 1.49, "Si146–Si7": 2.41, "Si146–H147": 4.37}, "stiff_vibrations_per_cm": [2151, 2160, 2174], "bonded_neighbours_Å": {"Si7": "Si23 2.35, Si8 2.39, Si19 2.40, Si146 2.41", "Si10": "H147 1.49, Si26 2.36, Si22 2.36, Si9 2.40", "Si146": "H148 1.49, H149 1.49, Si7 2.41, Si11 2.41", "H147": "Si10 1.49"}, "loewdin_charges_e": {"Si7": 0.01, "Si10": 0.16, "Si146": 0.35, "H147": -0.04, "mean of all atoms": 0.04}, "moments_muB": {"cell": 0.0, "Si8": -0.58, "Si9": 0.58}, "gap_eV": {"r²SCAN+rVV10": 0.65, "HSE06-D3(BJ)": 0.98}, "dipole_e_Å": -0.09}]}, "structures": {"about": "Positions in Å of the reacting groups and the atoms that hold them, with the vacuum along +z. The slab is periodic in its plane, so two bonded atoms may be printed a cell apart. The minima and saddles are r²SCAN+rVV10's.", "the path's start": "Si7 8.29 3.86 15.22; Si8 10.50 3.81 14.53; Si9 0.83 7.69 14.90; Si10 3.13 7.69 14.79; Si11 8.33 7.69 14.99; Si19 7.79 2.02 13.81; Si22 3.74 5.66 13.80; Si23 7.81 5.71 13.79; Si26 3.74 9.72 13.80; Si146 7.52 7.69 17.19; H147 6.03 7.69 17.15; H148 7.98 6.47 17.91; H149 7.99 8.89 17.91", "saddle 1": "Si7 8.27 3.87 15.20; Si8 10.49 3.81 14.53; Si9 0.93 7.69 15.00; Si10 3.37 7.69 14.92; Si11 8.14 7.69 14.96; Si19 7.78 2.02 13.80; Si22 3.76 5.69 13.75; Si23 7.79 5.70 13.74; Si26 3.76 9.69 13.75; Si146 6.47 7.69 16.60; H147 4.55 7.69 16.06; H148 6.39 6.46 17.44; H149 6.39 8.90 17.45", "saddle 2": "Si7 8.29 3.92 15.23; Si8 10.50 3.81 14.54; Si9 0.81 7.69 14.95; Si10 3.21 7.69 14.98; Si11 8.33 7.66 14.97; Si19 7.78 2.05 13.83; Si22 3.74 5.71 13.80; Si23 7.82 5.72 13.73; Si26 3.73 9.67 13.80; Si146 7.60 6.99 17.06; H147 3.69 7.70 16.39; H148 7.95 7.80 18.25; H149 6.16 6.62 17.07", "the path's end": "Si7 8.43 4.08 14.99; Si8 10.81 3.88 14.91; Si9 0.82 7.68 14.95; Si10 3.22 7.69 14.97; Si11 8.37 7.50 14.97; Si19 7.75 2.05 13.90; Si22 3.76 5.71 13.80; Si23 7.87 5.78 13.46; Si26 3.73 9.67 13.80; Si146 7.64 5.78 16.49; H147 3.71 7.69 16.38; H148 8.03 5.78 17.93; H149 6.15 5.75 16.41"}, "notes_on_the_results": {"doubts": ["In at least one state a bare dimer is flat, with opposed spins, where the clean face's are buckled. ", "The program warned of the lowest product in HSE06-D3(BJ) (dispersion reference change).", "The total spin changes between the path's start and saddle 1. The crossing between the spin states wasn't calculated, and may lie higher or slow the step.", "The total spin changes between saddle 1 and intermediate 1. The crossing between the spin states wasn't calculated, and may lie higher or slow the step."]}, "run_times": ["relaxations with the learned potential PET-MAD and D3(BJ) (149 atoms): 55 s on 8 vCPUs (AMD EPYC).", "r²SCAN+rVV10 relaxation in our DFT code, with the learned potential PET-MAD choosing the steps, 13 runs (149 atoms): 86 to 797 s each on 16 vCPUs (AMD EPYC, Intel Xeon).", "r²SCAN+rVV10 single point in our DFT code, with a search for lower electronic states, 36 runs (149 atoms): 124 to 1,525 s each on 16 vCPUs (AMD EPYC, Intel Xeon, Intel Xeon 6975P-C).", "search for the step's paths with the learned potential PET-MAD and D3(BJ) (149 atoms): 6,205 s on 16 vCPUs (AMD EPYC).", "r²SCAN+rVV10 search for saddles and their ends in our DFT code, with the learned potential PET-MAD choosing the steps, 4 runs (149 atoms): 3,392 to 9,448 s each on 16 vCPUs (AMD EPYC).", "rev-vdW-DF2 single point in our DFT code, with a search for lower electronic states, 2 runs (149 atoms): 75 to 100 s each on 16 vCPUs (AMD EPYC, Intel Xeon).", "RPBE single point in our DFT code, with a search for lower electronic states, 2 runs (149 atoms): 59 to 181 s each on 16 vCPUs (AMD EPYC, Intel Xeon).", "HSE06-D3(BJ) single point in our DFT code, with a search for lower electronic states (149 atoms): 20 s on one H200.", "rev-vdW-DF2 single points on 3 structures in our DFT code, with a search for lower electronic states, 2 runs (149 atoms): 519 to 605 s each on 16 vCPUs (AMD EPYC, Intel Xeon 6975P-C).", "RPBE single points on 3 structures in our DFT code, with a search for lower electronic states, 2 runs (149 atoms): 432 to 704 s each on 16 vCPUs (AMD EPYC, AMD EPYC 9755).", "HSE06-D3(BJ) single points on 3 structures in our DFT code, with a search for lower electronic states, 2 runs (149 atoms): 71 to 74 s each on one H100.", "r²SCAN+rVV10 force constants by finite differences in our DFT code, 7 runs (149 atoms): 899 to 5,430 s each on 16 vCPUs (AMD EPYC, Intel Xeon, Intel Xeon 6975P-C).", "search for the lowest product with the learned potential PET-MAD and D3(BJ) (149 atoms): 593 s on 16 vCPUs (AMD EPYC).", "HSE06-D3(BJ) single point in our DFT code, with a search for lower electronic states (149 atoms): 813 s on 16 vCPUs (Intel Xeon)."]}